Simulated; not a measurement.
{"formula": "CaPtGa", "space_group": "P6_3/mmc", "property": "relaxed structure and formation energy", "method": {"name": "r²SCAN", "program": "our DFT code", "known_error": "On alloys and other crystals with few anions or none in our tests, it missed measured formation enthalpies by 0.05 eV per atom and volumes by 1.5% on average. Its competing phases and elements may have used any of our builds. Put on one zero, their energies agreed within 0.13 meV per atom in nine of ten, but about one magnetic run in fifty ended in another state."}, "notes": ["A learned potential took the relaxation's first steps, and DFT finished it. No distortion of lower symmetry was looked for, except any that an order of spins or orbitals brings, so the crystal may be unstable against one.", "The values with spin–orbit coupling rest on a further run, with no atom moved. All the others leave it out. In our tests on six compounds, our DFT code and VASP differed by 0.01 eV per atom on average in the coupling's effect on the formation energy.", "The hull is built from a list of measured and predicted phases of these elements, in the same method. Most of those were relaxed by a learned potential and then loosely by DFT, which in a few left the potential's cell as it was.", "In our tests the cohesive energies of 22 transition metals missed by 0.4 eV per atom on average, and a compound carries its elements' errors in proportion.", "The states at the Fermi level are averaged over about 0.1 eV.", "The formation energy is relative to fcc Ca, fcc Pt and α-Ga."], "structure": {"cell": {"a": 4.328, "c": 7.784}, "sites": [["Ca", "2a", 0, 0, 0], ["Pt", "2c", "1/3", "2/3", 0.25], ["Ga", "2d", "1/3", "2/3", 0.75]], "relaxed_in": "r²SCAN", "before_relaxation": {"source": "a calculated one from the Open Quantum Materials Database", "space_group": "P6_3/mmc", "cell": {"a": 4.368, "c": 7.779}, "sites": [["Ca", "2a", 0, 0, 0], ["Pt", "2c", "1/3", "2/3", 0.25], ["Ga", "2d", "1/3", "2/3", 0.75]]}}, "values": {"formation_energy_eV_per_atom": -0.93, "energy_above_hull_meV_per_atom": 59, "cohesive_energy_eV_per_atom": 4.46, "band_gap_eV": 0.0, "states_at_fermi_level_per_eV_per_atom": 0.6, "unenhanced_sommerfeld_coefficient_mJ_per_K2_per_mol_of_atoms": 1.43, "density_g_per_cm3": 8.02, "volume_Å3_per_atom": 21.05, "magnetic_order": "none", "formation_energy_with_spin_orbit_eV_per_atom": -0.912, "band_gap_with_spin_orbit_eV": 0.0, "states_at_fermi_level_with_spin_orbit_per_eV_per_atom": 0.59, "dimensions_of_bonding": 3, "is_polar": false, "nearest_neighbours_Å": {"Pt–Ga": 2.5, "Ca–Pt": 3.17}, "neighbours": {"Ca": "6 Pt at 3.17 Å and 6 Ga at 3.17 Å", "Pt": "3 Ga at 2.50 Å and 6 Ca at 3.17 Å", "Ga": "3 Pt at 2.50 Å and 6 Ca at 3.17 Å"}, "shortest_distances_of_other_pairs_Å": {"Ca–Ca": 3.89}, "lowest_mixture_of_other_formulas": [{"formula": "Ca2Pt2Ga", "space_group": "C2/c", "share_of_atoms": 0.556, "formation_energy_eV_per_atom": -1.052, "structure_is_from": "the Materials Project"}, {"formula": "CaPtGa2", "space_group": "Cmcm", "share_of_atoms": 0.444, "formation_energy_eV_per_atom": -0.853, "structure_is_by_analogy": true}], "energy_above_that_mixture_meV_per_atom": 34}, "measured": ["Measured on CaGaPt (Pnma): volume 20.14 Å³/atom (diffraction)."], "notes_on_the_results": {"notes": ["The crystal lies 59 meV per atom above another structure of this formula, a measured one (COD 1527281) in space group Pnma. That structure has a formation energy of −0.989 eV per atom and 19.8 Å³ per atom, and is listed with 12 atoms in its primitive cell. On its own mesh of k-points, that structure's gap is zero in r²SCAN.", "No lower state came from starting with parallel spins."]}, "run_times": {"relaxation_and_ground_state": ["The learned potential PET-MAD, first guess at the structure, which DFT may not use (6 atoms): 13 s on 4 vCPUs (AMD EPYC).", "Our DFT code, r²SCAN single point, 5 runs (6 atoms): from 7 s (320 k-points, light settings) to 14 s (1,008 k-points) on 4 vCPUs (Intel Xeon), summing to 51 s.", "Our DFT code, r²SCAN relaxation (6 atoms, 405 k-points, 6 steps): 14 s on 4 vCPUs (Intel Xeon).", "Our DFT code, r²SCAN single point with band energies (6 atoms, 405 k-points, bands at 155 k-points): 15 s on 4 vCPUs (Intel Xeon).", "Our DFT code, r²SCAN single point with density of states (6 atoms, 196 k-points, 1,568-point k-mesh for the density of states): 15 s on 4 vCPUs (Intel Xeon).", "Our DFT code, r²SCAN+SOC single point with density of states (6 atoms, 196 k-points, 1,568-point k-mesh for the density of states): 16 s on 16 vCPUs (Intel Xeon).", "Together these used 11 vCPU-minutes."]}}